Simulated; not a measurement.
{"formula": "AcMg2Au", "space_group": "Cmcm", "property": "Mössbauer parameters", "of": {"nucleus": "197Au"}, "method": {"name": "r²SCAN", "program": "dft", "known_error": "Those of linear gold(I) were 11 to 38% too small, and those of square-planar gold(III) up to 1.9 mm/s off, most of all where the measured one is near zero."}, "notes": ["Spin–orbit coupling is left out, which can move the gradients at and beside Au. In our tests it moved some heavy elements' by next to nothing, and Bi's in Bi₂Se₃ by over half.", "The line was fitted to shifts from −1.47 to +2.45 mm/s, so one outside that range may be further off."], "structure": {"cell": {"a": 4.6, "b": 11.074, "c": 8.258}, "sites": [["Ac", "4c", 0, 0.0557, 0.25], ["Mg", "8f", 0, 0.342, 0.0569], ["Au", "4c", 0, 0.7699, 0.25]], "relaxed_in": "r²SCAN", "starting_structure": "a calculated one from the Open Quantum Materials Database"}, "values": {"sites": {"Au": {"isomer_shift_mm_per_s": null, "quadrupole_splitting_mm_per_s": 2.85, "Vzz_1e21_V_per_m2": 26.8, "asymmetry": 0.18, "Vzz_axis": "along b"}}}, "ground_state": {"method": "r²SCAN", "program": "dft", "energy_above_hull_meV_per_atom": 0, "magnetic_order": "none"}, "notes_on_the_results": {"notes": ["The parameters are for atoms at rest. Velocities are for the γ ray of 77.3 keV. The splitting has the sign of eQVzz, for the ground level's tabulated quadrupole moment Q of +547 mb (Stone, IAEA, INDC(NDS)-0833, 2021).", "At Au the isomer shift comes out as +5.91 mm/s.", "By Löwdin's projections in the DFT code, Au's d orbitals hold 9.68 electrons, and dxy + dx²−y² − (dxz + dyz)/2 − dz² is +0.04, with z along the axis of Vzz. These counts move charge from anions to cations, so they compare only between sites with like neighbours, and to about 0.03 electron. A positive imbalance makes Vzz more positive, but uneven p orbitals, which aren't counted, often outweigh it.", "The isomer shift is against a source in Pt, from the density at the nucleus by a straight line that is fitted to the measured shifts of 12 sites. It misses those by nearly a fifth of their range, so the shift isn't given as a value."]}, "run_times": {"this_property": ["r²SCAN single point with electric field gradients (8 atoms, 1,920 k-points): 2.6 min on 4 vCPUs (Intel Xeon).", "r²SCAN single point with electric field gradients on a coarser k-mesh as a check (8 atoms, 864 k-points): 93 s on 4 vCPUs (Intel Xeon).", "r²SCAN single point (8 atoms, 480 k-points): 24 s on 4 vCPUs (AMD EPYC).", "Together these used 18 vCPU-minutes."]}}